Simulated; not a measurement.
{"formula": "Rh2TiAl", "space_group": "I4/mmm", "property": "orbital make-up of the electronic states", "method": {"name": "r²SCAN, with Löwdin's projections of the states", "program": "our DFT code", "known_error": "In our tests on 61 crystals, our DFT code and VASP agreed within 0.05 eV on a centre and 1 point on a share nine times in ten, but another choice of orbitals often changes a share by 10 to 60% of itself, and typically moves a centre by 0.1 eV, or by 0.3 for an early metal's d and 0.7 for a metal's p."}, "notes": ["Our DFT code projects the states on free atoms' orbitals, made orthogonal by Löwdin's method, and our own script averages over energy, so counts and shares are approximate.", "A shell's centre is the mean energy of the middle 80% of its filled states, over all its element's atoms, and its marks are the means around their 10% and 90% points. Its count includes its share of the bonds, so a formally empty shell has one too.", "Energies are from the Fermi level, and states are counted down to −12 eV, or −17 for Ti 3d and Al 3p. A shell may have gaps between its marks, so its centre is a mean and needn't be a level. Weight in a distant band can pull a mark far out, and the centre too.", "Densities of states are of both spins, and are converged to about 5%, except beside narrow peaks and in dips. Those at the Fermi level are averaged over about 0.1 eV, so beside a steep edge they take in its tail.", "The rest of the states lies in shells that aren't named, such as most elements' outer s, or in no orbital, as between the atoms. Most metals' empty p shells aren't projected on, so their neighbours' counts and shares take in part of that weight."], "values": {"filled_shells": {"Rh 4d": {"electrons_per_atom": 8.4, "centre_eV": -3.45, "lower_mark_eV": -5.2, "upper_mark_eV": -1.8}, "Ti 3d": {"electrons_per_atom": 2.7, "centre_eV": -3.05, "lower_mark_eV": -5.5, "upper_mark_eV": -0.8}, "Al 3p": {"electrons_per_atom": 2.3, "centre_eV": -3.95, "lower_mark_eV": -6.0, "upper_mark_eV": -1.1}}, "states_at_the_fermi_level_per_eV_per_atom": 0.31, "mean_states_per_eV_per_atom_in_ranges_from_the_fermi_level": {"−1.5 to 0 eV": 0.34, "−0.3 to 0 eV": 0.28, "0 to 0.3 eV": 0.41, "0 to 1.5 eV": 1.05}, "shares_at_the_fermi_level_percent": {"Rh 4d": 46, "Ti 3d": 34, "Al 3p": 13, "the rest": 7}, "states_at_the_fermi_level_per_eV_per_atom_of_its_element": {"Rh 4d": 0.29, "Ti 3d": 0.43, "Al 3p": 0.17}}, "structure": {"cell": {"a": 4.134, "c": 6.566}, "sites": [["Rh", "4d", 0, 0.5, 0.25], ["Ti", "2a", 0, 0, 0], ["Al", "2b", 0, 0, 0.5]], "relaxed_in": "r²SCAN", "starting_structure": "a calculated one from the Open Quantum Materials Database"}, "ground_state": {"method": "r²SCAN", "program": "our DFT code", "energy_above_hull_meV_per_atom": 0, "magnetic_order": "none"}, "notes_on_the_results": {"notes": ["Within 1.5 eV of the Fermi level the density of states, per eV and atom and averaged over about 0.1 eV, is highest (1.72) at +1.30 eV. Within 1.5 eV of the Fermi level it is lowest (0.23) at −1.00 eV."]}, "run_times": {"this_property": ["Our DFT code, r²SCAN single point with density of states (4 atoms, 11×11×11 k-mesh, 20×20×20 k-mesh for the density of states): 31 s on 4 vCPUs (AMD EPYC)."]}}